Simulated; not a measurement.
{"property": "core-level binding energies and their shifts (XPS)", "surface": "amorphous HfO₂ with 6.7 OH per nm²", "species": "SiMe2Cl2 (dichlorodimethylsilane), after a reaction on the surface. It is split into C2H6ClSi (bonded to the surface's O) and Cl (bonded to the surface's Hf). Within the adsorbate 1 Si–Cl bond opened. Within the slab 1 Hf–O and 1 O–H bonds opened and 2 Hf–O and 1 O–H bonds formed.", "structure_from": "r²SCAN+rVV10 in our DFT code relaxed it, after a search with a learned potential. That search was for the whole adsorbate and met this product on the way, so other products may lie lower, and the barrier to it wasn't calculated. In that functional it lies at -1.83 eV from the clean slab and the free adsorbate.", "series": ["Core levels of the products of the adsorption of the methylchlorosilanes on amorphous HfO₂ with 6.7 OH per nm², changing the number of Cl", "Core levels of the products of the adsorption of SiMe2Cl2 on hydroxylated amorphous oxides, changing the oxide"], "slab": "The slab was cut from a glass that the learned potential PET-MAD-S 1.6 quenched from the melt, and that r²SCAN+rVV10 relaxed to zero stress. Its lower part is held, and carries three split water molecules. That potential placed the water, and annealed the slab, and r²SCAN+rVV10 then chose among several forms. Here its cell has 63 O, 28 Hf, 20 H, Si, 2 C and 2 Cl in all, on 1.19 nm², which makes 0.84 of the added species per nm². This is one patch of 1.2 nm² of one glass, whose sites differ from each other and from other patches'.", "definition": "A binding energy is the energy that takes one electron out of that atom's core shell, with the other electrons relaxed and the nuclei held, as in the main line of an X-ray photoelectron spectrum (XPS). It counts from the clean face's vacuum level, with the substrate's own lines held where they are on the clean face, as spectra are aligned in practice. A measured spectrum counts from the sample's Fermi level, and so lies several eV lower, so it's the distances between the lines here, the substrate's included, that compare with one. A shift is this line less the other, so that a positive one is a higher binding energy. Its initial-state part is the change in the depth of the shell's Kohn–Sham level without a hole, and its final-state part is the rest, which is negative where the hole is better screened. Satellites, multiplets and vibrations are left out.", "method": "Plane-wave PAW DFT in VASP 6.6.1, in r²SCAN, HSE06 and PBEsol, all on that one structure, with a cutoff of 450 eV, real-space projectors, Gaussian smearing of 0.05 eV, the Γ point, and the Coulomb kernel cut off across the vacuum. The PAW files are O, Hf_sv_GW, H, Si_GW, C and Cl_GW. Each energy is the difference of two self-consistent total energies, with and without the hole (ΔSCF). The hole is spherical and has no spin, and the rest of the core is frozen. The runs have no spin. The electron leaves the slab. Our own classical correction turns the thin slab, with a hole in every cell, into a thick solid with one hole. It treats the hole as a charge in a layered dielectric (after Komsa and Pasquarello, Phys. Rev. Lett. 110, 095505, 2013), whose permittivity is the slab's own answer to a field in r²SCAN. With a hole the bands' fillings are held, with few or no empty bands, so VASP's warnings of too few bands and of their order are expected. The energy is minimised until a step gains under 3 meV, or for at most 16 steps (twice, if those still gain over 30), in PBEsol from the ground state's orbitals, and then in each other functional from the last one's. That aims at the state which grows out of the ground state, though where the hole pulls an empty level down, electrons can drift into it. Charges are Bader's, from critic2, and count the hole's own. They're only a rough guide to a shift, since a hole makes its atom's basin swell, and the border between two atoms of one element moves easily. So a species' gain of Bader electrons overstates what the hole draws from the slab, most of all where its atom is bonded to the surface. A bond here is a distance within about 0.4 Å of the sum of two covalent radii. For H that is 0.3 Å, so a line's fragment may be named without an H that bridges to the surface.", "scale": "The calculation gives only differences, so each functional is made to match one measured line of each element, which no shift depends on: Si 2p3/2 at 107.1 eV in SiH4 gas (our estimate from the 107.3 eV that Ozaki et al., 2016 give for Si 2p, which we take for the doublet's centre); Cl 2p3/2 at 207.39 eV in HCl gas (as given by Beach, 1985); C 1s at 290.84 eV in CH4 gas (as given by Wang and Chong, 2025); Hf 4f7/2 at 14.2 eV from the Fermi level in hafnium (as given by the X-Ray Data Booklet), with HSE06 made to match r²SCAN on HfCl4 gas instead; O 1s at 539.9 eV in H2O gas (as given by Ozaki et al., 2016). ", "known_errors": "Our lab check was on OH, water and small molecules on oxides, half of them on TiO₂. r²SCAN missed 14 measured shifts between two lines of one element in one sample by 0.30 eV on average, or 11% of their mean size (HSE06 by 0.31 eV and PBEsol by 0.29 eV), and by 1.1 at most, and had the right sign in 14 of the 14 of 0.2 eV or more. It missed 4 distances between lines of unlike elements by 0.34 eV on average, or 0.16% (HSE06 by 0.26 eV and PBEsol by 0.53 eV), and by 0.5 at most. That met our own marks. It had no case like this one, with such a species on this sort of substrate, so these values' errors may be larger. A transition metal's own line in a compound is less sure: r²SCAN missed 6 measured shifts of Ti, Cr, Fe and Co between gases by 0.45 eV on average, or 18% (HSE06 by 0.30 eV). The scale of Hf is set in a metallic crystal, and carries over to other materials less well. On such scales r²SCAN's binding energies of gases were off from measurements by -0.1 to +0.1 eV for Sn, -1.2 to -0.3 eV for Ti, -1.1 to -0.3 eV for Cr, +0.3 to +0.4 eV for Fe and +0.2 to +0.9 eV for Co (at most 0.3%), and no other element was tested. A distance between such a line and another element's has that error too, and shifts between like compounds should be surer. On the molecules by which we chose the PAW files, r²SCAN's shifts differed on average from those of all-electron PySCF, whose whole core relaxes, by 0.18 eV for Si (7%; 6 molecules; 0.11 eV in the final-state part alone), 0.09 eV for Cl (3%; 7 molecules; 0.03 eV in the final-state part alone), 0.05 eV for C (1%; 10 molecules; 0.03 eV in the final-state part alone), 0.04 eV for Hf (2%; 3 molecules; 0.25 eV in the final-state part alone) and 0.03 eV for O (2%; 8 molecules; 0.05 eV in the final-state part alone). In tests on a few insulators and semiconductors, a line moved by 0.03 eV on average and 0.16 at most with the holes twice as far apart, at the same coverage (21 holes, in PBEsol); by 0.03 eV on average and 0.10 at most with a thicker slab (9 holes, in PBEsol); by 0.01 eV on average and 0.08 at most with a finer k-mesh (15 holes, in PBEsol); by 0.03 eV on average and 0.13 at most with a cutoff of 600 eV and exact projectors (9 holes, in r²SCAN). Between our thin slabs of one compound, the distance of the substrate's own lines from each other varies by up to about 0.4 eV (0.7 in SrTiO₃). No shift of a surface species from a free molecule was checked against measurements, and such a one also has the error of the face's vacuum level. The lines are for this coverage, and include the field of the species in the other cells. In three PBEsol tests outside metals, a quarter of the coverage moved a line by 0.14 to 0.37 eV, or 14 to 27% of the species' change to the vacuum level. A line also depends on its structure: bonds 0.02 Å shorter moved one molecule's Hf 4f by 0.22 eV.", "not_calculated": "The lines of 2 further sorts of atom in or beside the species.", "substrate": {"about": "Its own lines are of a hole on one atom near the clean slab's middle, which is only 6 Å under its outermost atoms, moved by their initial-state shifts to the mean of that element's atoms there.", "binding_energy_eV": {"Hf 4f7/2": {"r²SCAN": 20.53, "HSE06": 20.5, "PBEsol": 20.19}, "O 1s": {"r²SCAN": 534.35, "HSE06": 534.35, "PBEsol": 534.51}}, "standard_deviation_of_those_atoms'_levels_in_r²SCAN_eV": {"Hf": 0.2, "O": 0.3}, "electronic_permittivity_in_the_slab's_middle_in_r²SCAN": 4.4, "change_of_the_vacuum_level_from_the_clean_face's_in_r²SCAN_eV": 0.46}, "lines": [{"line": "Si 2p3/2", "atom": "Si1", "which_is": "Si in C2H6ClSi, bonded to 2 C and Cl, and to O of the surface", "atoms_like_it_with_itself": 1, "bond_lengths_ang": {"C": [1.85, 1.85], "Cl": [2.12], "surface O": [1.63]}, "height_over_the_clean_face's_outermost_heavy_atom_ang": 1.6, "binding_energy_eV": {"r²SCAN": 106.17, "HSE06": 106.25, "PBEsol": 106.07}, "shifts": [{"from": "free SiMe2Cl2's Si bonded to 2 C and 2 Cl", "eV": {"r²SCAN": -1.89, "HSE06": -1.86, "PBEsol": -1.92}, "initial-state_part_in_r²SCAN_eV": -1.09, "final-state_part_in_r²SCAN_eV": -0.8}], "in_r²SCAN": {"bader_charge_without_and_with_the_hole_e": [2.91, 2.29], "species'_gain_of_bader_electrons_with_the_hole": 0.25, "correction_for_the_hole's_images_already_included_eV": 3.19}}, {"line": "Cl 2p3/2", "atom": "Cl2", "which_is": "Cl, bonded to Hf of the surface", "atoms_like_it_with_itself": 1, "bond_lengths_ang": {"surface Hf": [2.53]}, "height_over_the_clean_face's_outermost_heavy_atom_ang": 0.8, "binding_energy_eV": {"r²SCAN": 202.81, "HSE06": 202.85, "PBEsol": 202.85}, "shifts": [{"from": "free SiMe2Cl2's Cl bonded to Si", "eV": {"r²SCAN": -3.01, "HSE06": -2.96, "PBEsol": -2.96}, "initial-state_part_in_r²SCAN_eV": -1.66, "final-state_part_in_r²SCAN_eV": -1.35}], "in_r²SCAN": {"bader_charge_without_and_with_the_hole_e": [-0.73, 0.04], "species'_gain_of_bader_electrons_with_the_hole": 0.19, "correction_for_the_hole's_images_already_included_eV": 3.0}}, {"line": "C 1s", "atom": "C3", "which_is": "C in C2H6ClSi, bonded to 3 H and Si", "atoms_like_it_with_itself": 2, "bond_lengths_ang": {"H": [1.09, 1.09, 1.09], "Si": [1.85]}, "height_over_the_clean_face's_outermost_heavy_atom_ang": 2.2, "binding_energy_eV": {"r²SCAN": 288.8, "HSE06": 288.87, "PBEsol": 288.81}, "shifts": [{"from": "free SiMe2Cl2's C bonded to 3 H and Si", "eV": {"r²SCAN": -1.72, "HSE06": -1.68, "PBEsol": -1.75}, "initial-state_part_in_r²SCAN_eV": -0.88, "final-state_part_in_r²SCAN_eV": -0.84}], "in_r²SCAN": {"bader_charge_without_and_with_the_hole_e": [-0.76, -1.42], "species'_gain_of_bader_electrons_with_the_hole": 0.1, "correction_for_the_hole's_images_already_included_eV": 3.26}}, {"line": "Cl 2p3/2", "atom": "Cl4", "which_is": "Cl in C2H6ClSi, bonded to Si", "atoms_like_it_with_itself": 1, "bond_lengths_ang": {"Si": [2.12]}, "hydrogen_bonds": ["accepted from O, 2.49 Å from the H"], "height_over_the_clean_face's_outermost_heavy_atom_ang": 1.8, "binding_energy_eV": {"r²SCAN": 204.28, "HSE06": 204.3, "PBEsol": 204.24}, "shifts": [{"from": "free SiMe2Cl2's Cl bonded to Si", "eV": {"r²SCAN": -1.54, "HSE06": -1.51, "PBEsol": -1.57}, "initial-state_part_in_r²SCAN_eV": -0.67, "final-state_part_in_r²SCAN_eV": -0.87}], "in_r²SCAN": {"bader_charge_without_and_with_the_hole_e": [-0.79, 0.01], "species'_gain_of_bader_electrons_with_the_hole": 0.1, "correction_for_the_hole's_images_already_included_eV": 3.22}}, {"line": "Hf 4f7/2", "atom": "Hf5", "which_is": "surface Hf bonded to 6 O, and to Cl of the species", "atoms_like_it_with_itself": 1, "bond_lengths_ang": {"O": [2.03, 2.1, 2.15, 2.16, 2.19, 2.34], "species Cl": [2.53]}, "height_over_the_clean_face's_outermost_heavy_atom_ang": -1.3, "binding_energy_eV": {"r²SCAN": 21.42, "HSE06": 21.44, "PBEsol": 20.99}, "shifts": [{"from": "the substrate's own line", "eV": {"r²SCAN": 0.89, "HSE06": 0.95, "PBEsol": 0.8}, "initial-state_part_in_r²SCAN_eV": 0.7, "final-state_part_in_r²SCAN_eV": 0.19}], "in_r²SCAN": {"bader_charge_without_and_with_the_hole_e": [2.66, 2.78], "correction_for_the_hole's_images_already_included_eV": 2.79}}, {"line": "O 1s", "atom": "O6", "which_is": "surface O bonded to Hf, and to Si of the species", "atoms_like_it_with_itself": 1, "bond_lengths_ang": {"Hf": [2.1], "species Si": [1.63]}, "hydrogen_bonds": ["accepted from O, 1.46 Å from the H"], "height_over_the_clean_face's_outermost_heavy_atom_ang": 0.0, "binding_energy_eV": {"r²SCAN": 535.54, "HSE06": 535.53, "PBEsol": 535.6}, "shifts": [{"from": "the substrate's own line", "eV": {"r²SCAN": 1.19, "HSE06": 1.18, "PBEsol": 1.09}, "initial-state_part_in_r²SCAN_eV": 0.36, "final-state_part_in_r²SCAN_eV": 0.83}], "in_r²SCAN": {"bader_charge_without_and_with_the_hole_e": [-1.49, -0.87], "correction_for_the_hole's_images_already_included_eV": 3.02}}, {"line": "O 1s", "atom": "O7", "which_is": "surface O bonded to 2 H and Hf", "atoms_like_it_with_itself": 1, "bond_lengths_ang": {"H": [0.97, 1.04], "Hf": [2.18]}, "hydrogen_bonds": ["donated to Cl, 2.49 Å from the H", "donated to O, 1.46 Å from the H"], "height_over_the_clean_face's_outermost_heavy_atom_ang": -1.2, "binding_energy_eV": {"r²SCAN": 537.91, "HSE06": 537.94, "PBEsol": 537.79}, "shifts": [{"from": "the substrate's own line", "eV": {"r²SCAN": 3.56, "HSE06": 3.59, "PBEsol": 3.28}, "initial-state_part_in_r²SCAN_eV": 1.96, "final-state_part_in_r²SCAN_eV": 1.6}], "in_r²SCAN": {"bader_charge_without_and_with_the_hole_e": [-1.31, -0.8], "correction_for_the_hole's_images_already_included_eV": 2.83}}, {"line": "O 1s", "atom": "O8", "which_is": "surface O bonded to 3 Hf", "atoms_like_it_with_itself": 1, "bond_lengths_ang": {"Hf": [2.0, 2.07, 2.15]}, "height_over_the_clean_face's_outermost_heavy_atom_ang": -3.9, "binding_energy_eV": {"r²SCAN": 534.18, "HSE06": 534.17, "PBEsol": 534.34}, "shifts": [{"from": "the substrate's own line", "eV": {"r²SCAN": -0.17, "HSE06": -0.18, "PBEsol": -0.17}, "initial-state_part_in_r²SCAN_eV": -0.25, "final-state_part_in_r²SCAN_eV": 0.08}], "in_r²SCAN": {"bader_charge_without_and_with_the_hole_e": [-1.27, -0.78], "correction_for_the_hole's_images_already_included_eV": 2.51}}], "agreement_of_the_functionals": {"shifts_whose_sign_they_agree_on": 8, "shifts_whose_sign_they_disagree_on": 0, "their_mean_span": "0.10 eV, or 6% of the shifts' mean size"}, "clean_face's_top_atoms'_binding_energies_in_r²SCAN_eV": ["O bonded to H and 2 Hf, 2.6 Å deep: 535.39", "O bonded to H and 2 Hf, 1.3 Å deep: 536.52", "Hf bonded to 6 O, 3.3 Å deep: 20.79", "O bonded to H and Hf, 1.5 Å deep: 535.20", "Hf bonded to 7 O, 3.3 Å deep: 20.74", "O bonded to 3 Hf, 3.4 Å deep: 534.43", "O bonded to 4 Hf, 3.5 Å deep: 533.94", "O bonded to 4 Hf, 3.2 Å deep: 534.44"], "structure": {"about": "In Å, with z along the outward normal. The atoms with lines are numbered, and the rest of the species and the slab's nearest atoms follow.", "cell_ang": [[11.045, 0.0, 0.0], [-0.301, 10.819, 0.0], [0.0, 0.0, 27.0]], "atoms": ["Si1 0.00 0.00 0.00", "Cl2 -3.01 -1.26 -0.83", "C3 0.22 -1.74 0.60", "Cl4 1.93 0.87 0.17", "Hf5 -1.66 -0.85 -2.94", "O6 -0.36 0.11 -1.59", "O7 1.28 1.56 -2.80", "O8 -1.99 -3.06 -5.53", "C -1.08 1.07 1.06", "H -2.10 0.68 1.07", "H -0.70 1.09 2.08", "H -1.09 2.09 0.68", "H 0.63 -1.74 1.61", "H 0.92 -2.28 -0.05", "H -0.73 -2.27 0.60", "H 1.99 1.73 -2.16", "H 0.58 0.99 -2.29", "Hf -1.12 -4.22 -4.15", "O -2.58 -0.65 -4.73", "Hf -3.91 -2.49 -5.03", "Hf -1.78 -1.87 -7.31", "O -0.39 -2.58 -2.90", "O -0.06 -0.14 -4.21", "Hf 1.67 0.83 -4.81", "O -2.78 1.04 -2.91", "H -3.22 -2.95 -2.30", "O -2.82 -2.87 -3.18", "H -0.27 -0.60 -5.08", "O -1.54 -3.73 -8.05", "O -3.76 -1.71 -6.95", "H 0.55 -2.40 -3.00", "O -0.03 -1.43 -6.50", "O -1.36 -5.71 -5.54", "O 0.65 -3.88 -5.11", "O -4.29 -4.60 -5.02", "H -2.93 1.54 -2.10", "O 2.05 2.91 -5.21", "O 3.69 1.03 -4.47", "H 0.36 -6.45 -2.91"]}, "run_times": ["the ground state of a slab in VASP, in PBEsol and then r²SCAN and then HSE06, with its answer to a field (116 atoms): 2,421 s on 16 vCPUs (AMD EPYC).", "a core hole of a slab in VASP, in PBEsol and then r²SCAN and then HSE06, 8 runs (116 atoms): 1,236 to 2,211 s each on 16 vCPUs (AMD EPYC, Intel Xeon)."]}